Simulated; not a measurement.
{"formula": "Ca3WO6", "space_group": "P2_1/c", "property": "point defect", "of": {"defect": "F on O's site", "site": ["O", "4e", 0.2609, 0.7251, 0.4279]}, "method": {"name": "HSE06 supercell at one k-point, with the atoms relaxed from where r²SCAN left them after a search in PBEsol, and corrected for its size, with r²SCAN's changes of energy in a larger supercell of 200 atoms", "program": "VASP 6.6.1, with our DFT code for the band gap and the permittivities, and pydefect 0.10.1 for the correction", "known_error": "Twenty donors' levels were 0.13 eV from measured ones on average, but the eight deeper than 0.1 eV were 0.3 off and the worst 1.2; those tests had no larger supercell and no relaxation in the hybrid."}, "notes": ["Only the nearest neighbours are listed, so longer bonds may be left out. An element's sites are numbered in the order in which the structure lists them.", "In such a compound of W, HSE06's gap may be too wide as well as too narrow, and the levels' depths err with it.", "The remaining notes are on the crystal's structure and ground state.", "A real form can lie above another if it is made at high pressure or temperature. DFT can also misrank two forms, as r²SCAN puts rutile above anatase, and hcp Co above bcc.", "In a wide-gap oxide of Ti, V, Nb, Ta, Mo or W, the gap in r²SCAN is typically 0 to 15% below the measured edge of absorption, by our tests."], "caution": "Some of these results are doubtful; see the notes after them.", "structure": {"cell": {"a": 5.527, "b": 5.814, "c": 9.693, "beta": 124.47}, "sites": [["Ca", "2a", 0, 0, 0], ["Ca", "4e", 0.2265, 0.0586, 0.7431], ["W", "2d", 0.5, 0, 0.5], ["O", "4e", 0.1658, 0.1755, 0.4496], ["O", "4e", 0.2609, 0.7251, 0.4279], ["O", "4e", 0.3912, 0.0545, 0.2753]], "relaxed_in": "r²SCAN", "starting_structure": "a measured one from the Crystallography Open Database"}, "values": {"host_band_gap_eV": 4.74, "stable_charges": [1, 0], "further_charges_may_be_stable": true, "transition_levels": [{"charges": "+1/0", "above_valence_band_eV": null, "below_conduction_band_eV": null}]}, "ground_state": {"method": "r²SCAN", "program": "our DFT code", "energy_above_hull_meV_per_atom": 8, "magnetic_order": "none"}, "notes_on_the_results": {"notes": ["Charges from +1 to −1 were calculated, in a supercell of 80 atoms whose images lie 11.1 Å apart. There, at one mean-value k-point, away from Γ, VASP relaxed 37 defect structures with PBEsol, and then, with r²SCAN, the best at each charge that the defect held. A relaxation stops, often at its first step in the second functional, once it is predicted to gain under 4 meV more in the first or 8 meV in the second, and that gain is counted. One that runs out of steps may have up to 50 meV left. The size correction (after Kumagai and Oba) uses a static permittivity of 19 to 33 by axis. Each of three sites of O had its own search through the charges. The numbers here are for the site O2, on which the defect costs least in r²SCAN, to within 0.05 eV, at a charge of 0.", "VASP then relaxed the perfect cell and two of the defect's structures in HSE06, on the same lattice. The perfect cell's atoms moved by up to 0.01 Å, which gained 0.06 eV, and the defect's structures were given the same moves beforehand. The valence-band top is the perfect cell's highest level, moved by r²SCAN's step from its k-point to the true top. The gap of 4.74 eV is HSE06's by our DFT code on r²SCAN's structure, plus the 0.06 eV by which relaxing widened it at the cell's k-point. These values leave out spin–orbit coupling, which narrows the ground state's gap by 0.07 eV.", "With r²SCAN, VASP also relaxed the states that are stable or nearly so in a larger supercell, of 200 atoms whose images lie 14.8 Å apart, and corrected them likewise. That changed their energies by −0.03 eV at +1 and +0.01 eV at 0. HSE06 wasn't run in that cell, and its energies at those charges are given the same changes.", "As the Fermi level rises through the gap, the defect's charge goes from +1 to 0. (+1/0) isn't settled: at a charge of 0, the study in r²SCAN, with self-interaction taken out, traps its electron, and the hybrid binds it less than that study does, and by under 0.6 eV if at all, starting from a structure from that study. It isn't known whether the defect can turn negative.", "Counting from the valence-band top, the study from r²SCAN's energies, in HSE06's gap of 4.68 eV on r²SCAN's structure, has (+1/0) at 3.87 eV. That study's energy at a charge of 0 isn't plain r²SCAN's, whose self-interaction tends to spread a carrier. The trapped electron's energy is taken from its orbital, as calculated in the same structure without that carrier.", "At a charge of +1, it has 1 W at 2.27 Å, 3 Ca at 2.32 to 2.65 Å and 4 O at 2.70 to 2.77 Å, where O had 1 W at 1.93 Å, 3 Ca at 2.33 to 2.56 Å and 4 O at 2.69 to 2.74 Å.", "The defect's own relaxation in HSE06 gained 0.00 eV at +1. With self-interaction taken out, the study in r²SCAN traps an electron 0.81 eV from the conduction-band bottom, at a charge of 0. Methods can differ by half an eV or more on such a carrier, even on one structure.", "At a charge of −1 the extra electrons spread widely from each of the search's usual starting structures that settled in PBEsol, whose conduction band lies too low. So four distorted starting structures were relaxed again at a k-point where that band lies 0.12 eV higher. None gave a settled structure with those electrons localised in the gap. A DX centre isn't ruled out.", "The levels on the other sites are only for information, and are from r²SCAN's energies in the first supercell, counted from HSE06's valence-band top. On O3 it costs 0.02 eV more in mid-gap, and has (+1/0) at 3.86 eV. On O1 it costs 0.18 eV more in mid-gap, and has (+1/0) at 3.66 eV.", "These further numbers aren't settled. A state at a charge of 0 isn't counted, since a carrier is bound less than in r²SCAN with its self-interaction taken out. If it is counted, then by HSE06's own states, at +1 and 0, (+1/0) lies 0.47 eV below the conduction-band bottom.", "No starting structure put a second electron into the first one's distortion, so a state with two may lie lower than any here, which would deepen its level or add one.", "The remaining notes are on the crystal's structure and ground state.", "The crystal lies 8 meV per atom above another structure of this formula, one from the Materials Project in space group R-3."]}, "run_times": {"this_property": ["Our DFT code, r²SCAN single point (20 atoms, 36 k-points): 11 s on 4 vCPUs (Intel Xeon Platinum 8488C).", "Our DFT code, HSE06 single point with band energies (20 atoms, 24 k-points, bands at 6 k-points): 92 s on 16 vCPUs (Intel Xeon).", "Our DFT code, r²SCAN single point with band energies (20 atoms, 72 k-points, bands at 4 k-points): 17 s on 4 vCPUs (Intel Xeon).", "Our DFT code, r²SCAN DFPT Γ-point phonons, permittivity and Born charges with their ground state (20 atoms, 36 k-points, further k-points of its own for the field's response): 55 s on 16 vCPUs (AMD EPYC).", "pydefect, finite-size charge corrections, 57 runs: 2 to 3 s each on 4 vCPUs, summing to 2.0 min.", "Its runs, timed or not, include those on the perfect crystal, and the semilocal search for the defect's structures."]}}